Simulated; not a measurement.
{"fragment": "CHC", "formula": "C2H", "face": "ScSi(010)", "about": "Part of a network of reactions for the thermal atomic layer deposition of ScSi on itself. The slab was cut from the crystal at rev-vdW-DF2's lattice (a = 3.975, b = 9.870, c = 3.658 Å), and is 7.6 Å thick, with its lowest 50% of atoms held and Sc and Si outermost. In rev-vdW-DF2 it had the lowest surface energy of 26 endings of 9 low-index faces that aren't polar, each in its smallest cell, at chemical potentials midway between those of the film's equilibria with its two neighbouring solids. In rev-vdW-DF2's tests of this slab with Cl, CO and an adatom, a finer k-mesh than the energies' moved an energy of adsorption by up to 0.01 eV (0.6%), a wider cell (where the site was the same) by 0.007 eV (0.3%), and more held layers by 0.02 eV (1.1%), where the percentages are of those energies' mean size. Its low work function can bring the program's warning of density in the vacuum, but 7.5 Å more vacuum moved the energies of HN(CH₃)₂, CH₃ and Br by at most 0.001 eV (0.1% of their binding).", "method": "Plane-wave PAW DFT. rev-vdW-DF2 made the structures and vibrations, from starts that learned potentials proposed, and r²SCAN+rVV10, optB88-vdW and RPBE are single points on those structures. optB88-vdW is close kin to rev-vdW-DF2, so their agreement shows little, and RPBE has no dispersion, so it binds large fragments too weakly. A star marks what is adsorbed. Each fragment is alone in its cell on a clean face, where a film that grows is crowded and rough. Energies are electronic, with no zero-point energy unless they say so. The slab is Sc32Si32, with its lowest 32 atoms held, in a cell of 1.16 nm² by 25 Å, with a dipole correction. Its k-mesh is 2×2 shifted for structures and 3×3 for energies, which are extrapolated from a Gaussian smearing of 0.2 eV. Each energy had a search for lower electronic states. rev-vdW-DF2's also tested for a magnet, and the other methods have spin only where it found one. Free molecules and solids were relaxed in rev-vdW-DF2 too, in cells and meshes of their own, and each method has one cutoff for them and the slab. Atoms count as bonded within 1.22 times the sum of their covalent radii plus 0.1 Å, and hollows of different stacking aren't told apart. Wavenumbers are with the slab held still, so by the reduced mass the stretch of a bond to one of its atoms is too low, by up to about half where that atom is much the lighter.", "search": "The learned potential PET-MAD relaxed 40 starts, which were made by docking it at random sites. It then tried 16 changes to the lowest. Another learned potential relaxed 96 more starts. DFT relaxed 4 of the proposed structures.", "known_errors": ["Against 9 binding energies of H, O and small molecules on Ru, Rh and Ir, derived from measurements, the mean absolute error was 0.33 eV (29% of the mean size) in rev-vdW-DF2, 0.49 (43%) in r²SCAN+rVV10, 0.33 (29%) in optB88-vdW and 0.29 (25%) in RPBE. In rev-vdW-DF2, all of them were too strong. RPBE's error is mostly that of NH₃ and two alkanes, which it binds too weakly or not at all. In rev-vdW-DF2, 7 differences between them of over 0.2 eV (0.61 on average) were 25% off, and 100% had the right sign. So rev-vdW-DF2 missed our pass mark (0.2 eV and 25%, with differences under 50% off and 85% right in sign). Trends between faces are barely tested. No measured case had a halogen, a precursor or a large ligand, or was on Mo or a compound.", "A random 75 early fragments were searched again, about three times as hard and from another seed. In rev-vdW-DF2 that found a state over 0.1 eV lower (3% of a mean formation energy) in 6 of them, by at most 0.8 eV. The larger ones among them had had about 50 to 65 starts on PET-MAD, where later ones have 112."], "formation_energy_eV": {"reaction": "2 CH4(g) → CHC* + 3.5 H2(g)", "rev-vdW-DF2": 2.98, "r²SCAN+rVV10": 3.29, "optB88-vdW": 2.87, "RPBE": 3.53, "range": "0.66 eV, 21% of their mean size (0.42 eV without RPBE)", "signs": "agree"}, "in_rev-vdW-DF2": {"bonded": "C to 3 Sc and 1 Si; C to 2 Sc", "bonds_to_the_slab_Å": {"C1–Si(s)": [1.92], "C1–Sc(s)": [2.33, 2.58, 2.79], "C2–Sc(s)": [2.29, 2.49]}, "own_bonds_Å": {"C1–C2": 1.4, "C2–H3": 1.1}, "bader_charge_e": -1.96, "bader_charges_e": {"C1": -1.32, "C2": -0.64, "H3": -0.0}, "work_function_eV": {"clean": 2.93, "with_it": 3.23}, "d_band_centre_of_the_bonded_atoms_when_clean_eV": 1.38, "largest_move_of_a_slab_atom_Å": 0.47, "wavenumbers_cm-1": "149 203 288 376 466 593 986 1177 2909", "poses_and_their_eV_above_it_on_the_structures_mesh": [["C to 3 Sc and 1 Si; C to 2 Sc", 0.0], ["C to 2 Sc; C to 1 Sc", 0.24], ["C to 2 Sc; C to 1 Sc", 0.32]], "structure_Å": "C1 0.00 0.00 1.01; C2 0.57 -1.09 1.68; H3 0.73 -1.02 2.77; Si(s) -0.07 -0.31 -0.89; Sc(s) -0.26 2.14 0.12; Sc(s) 2.40 -0.37 0.15; Sc(s) -2.61 -0.33 0.07; Sc(s) 0.20 -2.78 0.18"}, "run_times": ["a search for a fragment's poses with the learned potential PET-MAD (67 atoms): 93 s on 16 vCPUs (AMD EPYC).", "relaxations with a learned potential, and not DFT (67 atoms): 16 s on one shared H100.", "rev-vdW-DF2 relaxation of a slab, 5 runs (64 to 67 atoms): 48 to 99 s each on 16 vCPUs (AMD EPYC, Intel Xeon).", "rev-vdW-DF2 single point on a slab, with a search for lower electronic states, 3 runs (64 to 67 atoms): 26 to 242 s each on 16 vCPUs (AMD EPYC, Intel Xeon).", "r²SCAN+rVV10 single point on a slab, with a search for lower electronic states, 2 runs (64 to 67 atoms): 99 to 268 s each on 16 vCPUs (AMD EPYC, Intel Xeon).", "optB88-vdW single point on a slab, with a search for lower electronic states, 2 runs (64 to 67 atoms): 34 to 95 s each on 16 vCPUs (AMD EPYC, Intel Xeon).", "RPBE single point on a slab, with a search for lower electronic states, 2 runs (64 to 67 atoms): 26 to 48 s each on 16 vCPUs (AMD EPYC, Intel Xeon).", "rev-vdW-DF2 force constants of an adsorbate by finite differences in the DFT code (67 atoms): 587 s on 16 vCPUs (Intel Xeon)."]}